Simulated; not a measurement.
{"formula": "LiC5H3O2N4·2H2O", "space_group": "P1", "property": "surface energy and band edges", "of": {"face": "(1 1 0)", "terminations": ["O, with C4H2ON3 (out of C4H4ON3) at 0.35 Å and CN at 0.65 Å beneath it as cut", "2 H (out of C4H4ON3), with O at 0.37 Å beneath it as cut"]}, "method": {"name": "r²SCAN+rVV10 on a slab", "program": "dft"}, "notes": ["The cut isn't flat, but goes round some atoms.", "The slab's two sides differ, so its energy and stress are their means, and any pair of numbers is in the order of the terminations.", "The slab is bare and stoichiometric. A learned potential (PET-OMat) chose its cut.", "The remaining notes are on the crystal's structure and ground state.", "The gap in r²SCAN+rVV10 is typically 20 to 30% too narrow, by our tests."], "caution": "Some of these results are doubtful; see the notes after them.", "values": {"mean_surface_energy_J_per_m2": null, "ionisation_energy_eV": null, "electron_affinity_eV": null}, "structure": {"cell": {"a": 4.434, "b": 5.44, "c": 8.351, "alpha": 105.48, "beta": 103.2, "gamma": 94.7}, "sites": [["Li", "1a", -0.0038, 0.0018, 0.0005], ["C", "1a", 0.1162, 0.6483, 0.5011], ["C", "1a", 0.2314, 0.6192, 0.7643], ["C", "1a", 0.7942, 0.9838, 0.5326], ["C", "1a", 0.93, 0.7681, 0.264], ["C", "1a", 0.9769, 0.822, 0.6062], ["O", "1a", 0.3772, 0.2153, 0.166], ["O", "1a", 0.6456, 0.1468, 0.6044], ["O", "1a", 0.7402, 0.2554, 0.9455], ["O", "1a", 0.8858, 0.7556, 0.1067], ["N", "1a", 0.0528, 0.8007, 0.7713], ["N", "1a", 0.1019, 0.6138, 0.3342], ["N", "1a", 0.2767, 0.5209, 0.6047], ["N", "1a", 0.7877, 0.9469, 0.3617], ["H", "1a", 0.3025, 0.3752, 0.2219], ["H", "1a", 0.3364, 0.5517, 0.8715], ["H", "1a", 0.4111, 0.3791, 0.5733], ["H", "1a", 0.4986, 0.2528, 0.0886], ["H", "1a", 0.6471, 0.0503, 0.2973], ["H", "1a", 0.6917, 0.2129, 0.8187], ["H", "1a", 0.8249, 0.4414, 0.993]], "relaxed_in": "r²SCAN+rVV10", "starting_structure": "a measured one from the Crystallography Open Database", "slab": {"atoms": 126, "thickness_A": 18.4, "surface_cell": {"a": 7.29, "b": 8.35, "gamma": 93.5}}}, "ground_state": {"method": "r²SCAN+rVV10", "program": "dft", "energy_above_hull_meV_per_atom": 81, "magnetic_order": "none"}, "notes_on_the_results": {"notes": ["Those differ slightly, which adds to the error of any difference between the runs, and can by itself fail a check.", "As cut, the slab has an electric field inside, from a polar cut or from charge that passes between its sides, and it wasn't relaxed. Another termination of this face needn't have one. Such a field tilts a slab's levels, and makes its energy depend on its thickness. So its figures are unreliable, and none is given as a value.", "The cut breaks only hydrogen bonds, 4.9 H···O (1.68 to 1.88 Å) and 1.6 H···N (1.81 Å) per nm², for the two new faces together.", "The remaining notes are on the crystal's structure and ground state.", "Its volume ends 5% smaller than in the measured structure from which it began. The calculation leaves out thermal and zero-point expansion."], "on_the_method": {"known_error": "None applies, since it gives no value."}}, "run_times": {"this_property": ["The learned potential PET-OMat, first guess at the structure, which DFT may not use (21 atoms): 12 s on 4 vCPUs (Intel Xeon).", "The learned potential PET-OMat, screening and relaxations of candidate slabs, 5 runs (at most 128 atoms): from 2.9 min (1 face) to 11 min (15 faces) on 16 vCPUs (Intel Xeon), summing to 28 min.", "r²SCAN+rVV10 single point, 18 runs: from 7 s (21 atoms, 81 k-points) to 5.5 min (126 atoms, 56 k-points, cell with vacuum) on 16 vCPUs, summing to 24 min.", "r²SCAN+rVV10 single point, 2 runs (84 atoms, cell with vacuum): 3.0 min (15 k-points) and 5.9 min (91 k-points) on 16 vCPUs.", "r²SCAN+rVV10 single point with band energies, 2 runs (21 atoms, bands at 1 k-point): 14 s (36 k-points) and 17 s (48 k-points) on 4 vCPUs (Intel Xeon).", "HSE06 single point with band energies (21 atoms, 36 k-points, bands at 4 k-points): 16 s on 16 vCPUs (Intel Xeon).", "Together these used 16 vCPU-hours.", "These runs were for 6 cuts of its faces together."]}}